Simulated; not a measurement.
{"formula": "PdIn2", "space_group": "I4/mcm", "property": "Bader charges", "method": {"name": "r²SCAN, with Bader's analysis of the density", "program": "our DFT code", "known_error": "In our tests on over 100 crystals, our DFT code's and VASP's mean charges of an element differed by 0.01 e in the median, and by about 0.3 e at most, in perchlorates, where our DFT code's match a calculation with all the electrons."}, "notes": ["A Bader charge is not an oxidation state: in a salt it's usually smaller, and in an alloy it also counts how the atoms share the space.", "Our own script averages the atoms' charges, and gives any maximum of the density on a bond between two like atoms of a non-metal or metalloid to those atoms.", "Electrons between the atoms, as in an electride, count as an atom's unless the density has a maximum there."], "structure": {"cell": {"a": 6.568, "c": 5.702}, "sites": [["Pd", "4a", 0, 0, 0.25], ["In", "8h", 0.167, 0.667, 0]], "relaxed_in": "r²SCAN", "starting_structure": "a calculated one from the Alexandria database"}, "values": {"mean_charges_e": {"Pd": -0.72, "In": 0.36}, "mean_basin_volumes_Å3": {"Pd": 19.4, "In": 21.1}}, "ground_state": {"method": "r²SCAN", "program": "our DFT code", "energy_above_hull_meV_per_atom": 54, "magnetic_order": "none"}, "notes_on_the_results": {"notes": ["The remaining notes are on the crystal's structure and ground state.", "The crystal's relaxation began in space group Fmmm with 6 atoms in the primitive cell, and ended within 0.03 Å of the higher symmetry of space group I4/mcm.", "Another structure of this formula, one built by analogy with a form of PtIn₂, in space group Fm-3m, lies 44 meV per atom below the crystal."]}, "run_times": {"this_property": ["Our DFT code, r²SCAN single point with Bader charges (6 atoms, 9×9×9 k-mesh): 20 s on 4 vCPUs (Intel Xeon)."]}}